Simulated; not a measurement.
{"formula": "La2GaN3", "space_group": "C2/c", "property": "point defect", "of": {"defect": "La on Ga's site"}, "method": {"name": "HSE06 supercell at one k-point, with the atoms held where r²SCAN left them after a search in PBEsol, and corrected for its size", "program": "VASP 6.6.1, with our DFT code for the band gap and the permittivities, and pydefect 0.10.1 for the correction"}, "notes": ["Charges from +2 to −2 were calculated, in a supercell of 72 atoms whose images lie 10.2 Å apart. There, at one mean-value k-point, away from Γ, VASP relaxed 17 defect structures with PBEsol, and then, with r²SCAN, the best at each charge that the defect held. A relaxation stops, often at its first step in the second functional, once it is predicted to gain under 4 meV more in the first or 8 meV in the second, and that gain is counted. One that runs out of steps may have up to 50 meV left. The size correction (after Kumagai and Oba) uses a static permittivity of 35 to 42 by axis.", "An electron that might trap itself beside it wasn't sought. This La has its usual valence at a charge of 0, so at −2 the last electrons may be trapped on the host's atoms beside it. Only the nearest neighbours are listed, so longer bonds may be left out.", "The remaining notes are on the crystal's structure and ground state.", "The gap in r²SCAN is typically 20 to 30% too narrow, by our tests."], "caution": "Some of these results are doubtful; see the notes after them.", "values": {"host_band_gap_eV": 2.63, "stable_charges": [1, 0, -2], "transition_levels": [{"charges": "+1/0", "above_valence_band_eV": 0.58, "below_conduction_band_eV": 2.05}, {"charges": "0/-2", "above_valence_band_eV": 2.6, "below_conduction_band_eV": 0.02}]}, "structure": {"cell": {"a": 5.714, "b": 10.932, "c": 11.993, "beta": 93.48}, "sites": [["La", "8f", 0.2391, 0.1053, 0.4252], ["La", "8f", 0.2395, 0.2068, 0.8491], ["Ga", "8f", 0.2308, 0.4985, 0.3372], ["N", "4e", 0, 0.5982, 0.25], ["N", "4e", 0, 0.9926, 0.25], ["N", "8f", 0.1741, 0.3229, 0.3703], ["N", "8f", 0.2176, 0.1005, 0.0286]], "relaxed_in": "r²SCAN", "starting_structure": "a calculated one from the Materials Project"}, "ground_state": {"method": "r²SCAN", "program": "our DFT code", "energy_above_hull_meV_per_atom": 0, "magnetic_order": "none"}, "notes_on_the_results": {"notes": ["VASP then ran HSE06 on six of the defect's structures and on the perfect cell, with the atoms held. Those are the states that were stable in r²SCAN or might become so, with any other spin that lay lowest in PBEsol but that neither of the two could hold, and the hybrid hasn't tested any other charge. The valence-band top is the perfect cell's highest level, moved by r²SCAN's step from its k-point to the true top, and the gap of 2.6 eV is HSE06's by our DFT code.", "As the Fermi level rises through the gap, the defect's charge goes from +1 to 0, then −2. (+1/0) lies 0.58 eV above the valence-band top and 2.05 eV below the conduction-band bottom. (0/−2) lies 2.60 eV above the valence-band top and 0.02 eV below the conduction-band bottom. It takes more than one electron at once (negative U), and there the charge −1 lies 0.24 eV higher.", "Counting from the valence-band top, the study from r²SCAN's energies, in the same gap, has (+2/+1) at 0.29 eV; (+1/0) at 0.78 eV; (0/−2) at 2.56 eV.", "At a charge of 0, it has 4 N at 2.21 to 2.30 Å, where Ga had 4 N at 1.91 to 1.99 Å. At a charge of +1, with one unpaired electron and 48% of the atoms' spin on one N, it has 4 N at 2.23 to 2.27 Å, where Ga had 4 N at 1.91 to 1.99 Å, and lies 0.3 Å off the site. At a charge of −2, it has 4 N at 2.21 to 2.37 Å, where Ga had 4 N at 1.91 to 1.99 Å, and lies 0.3 Å off the site, and one N atom has moved 0.8 Å off its site.", "Where La has a partly filled d or f shell, its levels are less sure, since its structures and spins come from semilocal functionals, and a hybrid too can misplace such a shell. Much of the conduction-band bottom lies on La, whose 4f levels r²SCAN misplaces, so the defect's levels are less sure than usual. That near the conduction-band bottom, and at so high a charge, (0/−2) may not lie in the gap at all, given the error of the correction for the cell's size.", "In the study in r²SCAN, the last two electrons at a charge of −2 leave the spin as it was, and this La's bonds about as long. So they may be a pair that the perfect crystal would trap too, which wasn't calculated, and that charge may not be the defect's own. HSE06 often makes so wide a gap too narrow, by a few tenths of an eV or, in the widest, by over 2 eV, so levels may lie further from one edge or both than is given, and one just inside the true gap may be missed."], "on_the_method": {"known_error": "This sort of defect wasn't checked systematically, but donors' levels deeper than 0.1 eV were 0.3 eV from measured ones on average, and anion vacancies' 0.5 eV."}}, "run_times": {"this_property": ["Our DFT code, r²SCAN single point (24 atoms, 30 k-points): 16 s on 4 vCPUs (AMD EPYC).", "Our DFT code, HSE06 single point with band energies (24 atoms, 30 k-points, bands at 3 k-points): 4.5 min on 16 vCPUs (AMD EPYC).", "Our DFT code, r²SCAN single point with band energies (24 atoms, 75 k-points, bands at 4 k-points): 12 s on 16 vCPUs (AMD EPYC).", "Our DFT code, r²SCAN DFPT Γ-point phonons, permittivity and Born charges with their ground state (24 atoms, 48 k-points, further k-points of its own for the field's response): 1.7 min on 16 vCPUs (AMD EPYC).", "pydefect, finite-size charge corrections, 29 runs: 2 to 7 s each on 4 vCPUs, summing to 82 s.", "Its runs, timed or not, include those on the perfect crystal, and the semilocal search for the defect's structures."]}}